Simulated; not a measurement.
{"formula": "KInP2S7", "space_group": "C2", "property": "electronic permittivity and Born charges", "method": {"name": "HSE06 perturbation theory, with the ions held, on the structure from r²SCAN", "program": "dft", "known_error": "In our tests of HSE06 on 19 crystals without moments, the electronic permittivity was typically 2% from the measured one, and at worst 35% too low."}, "notes": ["The indices and the reflectance, at normal incidence, hold well below the gap and above the vibrations, and the polarisability is by Clausius and Mossotti's relation. A single permittivity is a mean over directions, and the single index and the reflectance follow from the mean electronic permittivity. The principal indices are listed lowest first, and the birefringence is their spread.", "Tensors have x along a and y in the plane of a and b, and a Born tensor is that of the atom at its site's listed position, with a row for each direction of the field. An element's sites are numbered in the structure's order.", "The structure's stability wasn't tested in HSE06.", "The remaining notes are on the crystal's structure and ground state.", "The gap in r²SCAN is typically 20 to 30% too narrow, by our tests."], "values": {"electronic_permittivity": 4.32, "refractive_index": 2.08, "principal_refractive_indices": [1.914, 2.122, 2.192], "birefringence": 0.278, "reflectance_below_the_gap": 0.123, "electronic_polarisability_Å3_per_formula_unit": 35.4, "electronic_permittivity_tensor": [[4.8, 0, 0.04], [0, 4.5, 0], [0.04, 0, 3.67]], "born_charges_e": [{"site": "K", "mean": 1.38, "tensor": [[1.36, 0, -0.05], [0, 1.23, 0], [-0.04, 0, 1.56]]}, {"site": "In", "mean": 3.37, "tensor": [[4.35, 0, -0.04], [0, 3.99, 0], [-0.24, 0, 1.77]]}, {"site": "P", "mean": 2.66, "tensor": [[3.54, 0.02, -0.42], [-0.93, 2.81, 0.57], [-0.15, 0.06, 1.64]]}, {"site": "S1", "mean": -1.29, "tensor": [[-2.29, 0, -0.28], [0, -1.02, 0], [-0.2, 0, -0.57]]}, {"site": "S2", "mean": -1.47, "tensor": [[-1.26, 0.5, -0.03], [0.68, -2.36, -0.37], [-0.05, -0.21, -0.79]]}, {"site": "S3", "mean": -1.51, "tensor": [[-2.04, -0.67, -0.17], [-0.82, -1.38, -0.19], [-0.05, -0.34, -1.12]]}, {"site": "S4", "mean": -1.41, "tensor": [[-1.95, -0.22, 0.81], [-0.43, -1.16, -0.07], [0.48, -0.13, -1.11]]}]}, "structure": {"cell": {"a": 8.796, "b": 10.097, "c": 6.415, "beta": 98.08}, "sites": [["K", "2a", 0, 0, 0], ["In", "2b", 0, 0.5846, 0.5], ["P", "4c", 0.2003, 0.2471, 0.586], ["S", "2b", 0, 0.1257, 0.5], ["S", "4c", 0.1493, 0.4095, 0.748], ["S", "4c", 0.1726, 0.6248, 0.2072], ["S", "4c", 0.197, 0.772, 0.6721]], "relaxed_in": "r²SCAN", "starting_structure": "a measured one from the Crystallography Open Database"}, "ground_state": {"method": "r²SCAN", "program": "dft", "energy_above_hull_meV_per_atom": 0, "magnetic_order": "none"}, "run_times": {"this_property": ["HSE06 single point (11 atoms, 16 k-points): 11 s on 16 vCPUs (AMD EPYC).", "HSE06 DFPT permittivity and Born charges with their ground state (11 atoms, 16 k-points, further k-points of its own for the field's response): 72 s on 16 vCPUs (AMD EPYC).", "Together these used 22 vCPU-minutes."]}}